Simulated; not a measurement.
{"formula": "C10H18OS4", "space_group": "P2_1", "property": "orbital make-up of the electronic states", "method": {"name": "r²SCAN+rVV10, with Löwdin's projections of the states", "program": "our DFT code", "known_error": "In our tests on 61 crystals, our DFT code and VASP agreed within 0.05 eV on a centre and 1 point on a share nine times in ten, but another choice of orbitals often changes a share by 10 to 60% of itself, and typically moves a centre by 0.1 eV, or by 0.3 for an early metal's d and 0.7 for a metal's p."}, "notes": ["Our DFT code projects the states on free atoms' orbitals, made orthogonal by Löwdin's method, and our own script averages over energy, so counts and shares are approximate.", "A shell's centre is the mean energy of the middle 80% of its filled states, over all its element's atoms, and its marks are the means around their 10% and 90% points. Its count includes its share of the bonds, so a formally empty shell has one too.", "What a shell has below the lowest energy that is counted, as in the 2s bands of N, O and F, is left out, so its count can be short.", "Energies are from the valence-band top, and states are counted down to −12 eV. A shell may have gaps between its marks, so its centre is a mean and needn't be a level. Weight in a distant band can pull a mark far out, and the centre too.", "The shares of the highest filled and the lowest empty state are means over any states that are degenerate with them. Those within 0.3 eV can differ, since a flatter band nearby can outweigh that state.", "The rest of the states lies in shells that aren't named, such as most elements' outer s, or in no orbital, as between the atoms.", "The remaining notes are on the crystal's structure and ground state.", "In a crystal of molecules, the gap in r²SCAN+rVV10 was typically 35 to 45% narrower than by G₀W₀ in our tests."], "values": {"filled_shells": {"C 2p": {"electrons_per_atom": 3.0, "centre_eV": -5.57, "lower_mark_eV": -8.9, "upper_mark_eV": -2.9}, "H 1s": {"electrons_per_atom": 0.7, "centre_eV": -5.66, "lower_mark_eV": -9.8, "upper_mark_eV": -2.9}, "O 2p": {"electrons_per_atom": 4.6, "centre_eV": -4.34, "lower_mark_eV": -7.9, "upper_mark_eV": -1.4}, "S 3p": {"electrons_per_atom": 4.0, "centre_eV": -2.33, "lower_mark_eV": -6.1, "upper_mark_eV": -0.2}}, "shares_within_0.3_eV_of_the_valence_band_top_percent": {"S 3p": 84, "C 2p": 9, "H 1s": 5, "O 2p": 1, "the rest": 2}, "shares_within_0.3_eV_of_the_conduction_band_bottom_percent": {"C 2p": 52, "O 2p": 26, "H 1s": 13, "S 3p": 2, "the rest": 6}, "shares_of_the_highest_filled_state_percent": {"S 3p": 85, "C 2p": 8, "H 1s": 5, "the rest": 1}, "shares_of_the_lowest_empty_state_percent": {"C 2p": 52, "O 2p": 26, "H 1s": 15, "S 3p": 2, "the rest": 6}}, "structure": {"cell": {"a": 4.779, "b": 14.931, "c": 9.213, "beta": 99.87}, "sites": [["C", "2a", 0.0094, 0, 0.0288], ["C", "2a", 0.0563, 0.6675, 0.2101], ["C", "2a", 0.1363, 0.6779, 0.058], ["C", "2a", 0.2118, 0.6113, 0.5498], ["C", "2a", 0.2194, 0.7342, 0.3175], ["C", "2a", 0.2964, 0.4754, 0.967], ["C", "2a", 0.3041, 0.3471, 0.1894], ["C", "2a", 0.3653, 0.4088, 0.4485], ["C", "2a", 0.477, 0.4069, 0.3044], ["C", "2a", 0.4887, 0.083, 0.4619], ["H", "2a", 0.0678, 0.9886, 0.9208], ["H", "2a", 0.0536, 0.5692, 0.4823], ["H", "2a", 0.0983, 0.5989, 0.2498], ["H", "2a", 0.0775, 0.3553, 0.1931], ["H", "2a", 0.1528, 0.9598, 0.1078], ["H", "2a", 0.1087, 0.7475, 0.0221], ["H", "2a", 0.1718, 0.179, 0.7972], ["H", "2a", 0.1766, 0.6058, 0.6637], ["H", "2a", 0.1476, 0.4349, 0.4289], ["H", "2a", 0.1611, 0.8026, 0.2815], ["H", "2a", 0.3585, 0.6605, 0.0577], ["H", "2a", 0.3577, 0.2778, 0.2231], ["H", "2a", 0.344, 0.4855, 0.8562], ["H", "2a", 0.3449, 0.3396, 0.4848], ["H", "2a", 0.3343, 0.1232, 0.3886], ["H", "2a", 0.449, 0.7277, 0.3223], ["H", "2a", 0.4449, 0.5158, 0.0431], ["H", "2a", 0.4429, 0.0903, 0.5734], ["O", "2a", 0.3176, 0.9492, 0.7172], ["S", "2a", 0.0895, 0.1153, 0.0847], ["S", "2a", 0.139, 0.7281, 0.5032], ["S", "2a", 0.3774, 0.358, 0.0047], ["S", "2a", 0.415, 0.9677, 0.4042]], "relaxed_in": "r²SCAN+rVV10", "starting_structure": "a measured one from the Crystallography Open Database"}, "ground_state": {"method": "r²SCAN+rVV10", "program": "our DFT code", "energy_above_hull_meV_per_atom": 105, "magnetic_order": "none"}, "run_times": {"this_property": ["Our DFT code, r²SCAN+rVV10 single point with density of states (66 atoms, 54 k-points, 288-point k-mesh for the density of states): 3.3 min on 16 vCPUs (AMD EPYC)."]}}